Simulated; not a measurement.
{"formula": "RuRhPd2", "space_group": "R3m", "property": "electric field gradients and quadrupole couplings", "method": {"name": "r²SCAN", "program": "our DFT code", "known_error": "In our tests on 74 crystals, 83 quadrupole couplings of various elements lay typically 10% from the measured ones, and within 25% four times in five, though small ones can be far off."}, "notes": ["The gradients are for atoms at rest. Vzz is the tensor's principal value of largest size. A coupling is the size of eQVzz/h, for the isotope's tabulated quadrupole moment Q (Stone, IAEA, INDC(NDS)-0833, 2021). A site's number counts its element's sites in the structure's order."], "caution": "Some of these results are doubtful; see the notes after them.", "values": {"sites": {"Ru": {"Vzz_1e21_V_per_m2": 3.06, "asymmetry": 0.0, "isotope": "101Ru", "quadrupole_coupling_size_MHz": 34.1, "highest_NQR_line_MHz": 10.2}, "Rh": {"Vzz_1e21_V_per_m2": 3.69, "asymmetry": 0.0}, "Pd1": {"Vzz_1e21_V_per_m2": 4.2, "asymmetry": 0.0, "Vzz_axis": "along c", "isotope": "105Pd", "quadrupole_coupling_size_MHz": 67.0, "highest_NQR_line_MHz": 20.1}, "Pd2": {"Vzz_1e21_V_per_m2": 2.87, "asymmetry": 0.0, "Vzz_axis": "along c", "isotope": "105Pd", "quadrupole_coupling_size_MHz": 45.8, "highest_NQR_line_MHz": 13.8}}}, "structure": {"cell": {"a": 2.736, "c": 26.412}, "sites": [["Ru", "3a", 0, 0, 0], ["Rh", "3a", 0, 0, 0.2559], ["Pd", "3a", 0, 0, 0.4165], ["Pd", "3a", 0, 0, 0.8371]], "relaxed_in": "r²SCAN", "starting_structure": "a calculated one from the Alexandria database"}, "ground_state": {"method": "r²SCAN", "program": "our DFT code", "energy_above_hull_meV_per_atom": 70, "magnetic_order": "none"}, "notes_on_the_results": {"notes": ["By Löwdin's projections, Pd1's d orbitals hold 9.25 electrons, and dxy + dx²−y² − (dxz + dyz)/2 − dz² is +0.10, with z along the axis of Vzz; Pd2's d orbitals hold 9.29 electrons, and dxy + dx²−y² − (dxz + dyz)/2 − dz² is +0.03, with z along the axis of Vzz. These counts move charge from anions to cations, so they compare only between sites with like neighbours, and to about 0.03 electron. A positive imbalance makes Vzz more positive, but uneven p orbitals, which aren't counted, often outweigh it.", "The gradient at Pd1 and Pd2 is what is left of large parts that cancel. In our repeats of gradients over 0.3 × 10²¹ V/m² that passed our other checks, our DFT code's and VASP's sizes differed by over a quarter at 3 of 36 sites of Pd and 12 of 55 of Pt.", "At Ru and Rh, a coarser mesh of k-points may change the gradient by up to a quarter, or by 0.04 × 10²¹ V/m² where it is small."]}, "run_times": {"this_property": ["Our DFT code, r²SCAN single point with electric field gradients, 2 runs (4 atoms): 17 s (8,192 k-points) and 60 s (21,296 k-points) on 16 vCPUs (Intel Xeon).", "Our DFT code, r²SCAN single point (4 atoms, 3,456 k-points): 71 s on 4 vCPUs (Intel Xeon).", "Together these used 25 vCPU-minutes."]}}